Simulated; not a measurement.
{"formula": "HfNbCAs", "space_group": "P-3m1", "property": "electric field gradients and quadrupole couplings", "method": {"name": "r²SCAN", "program": "dft", "known_error": "In our tests on 74 crystals, 83 quadrupole couplings of various elements lay typically 10% from the measured ones, and within 25% four times in five, though small ones can be far off."}, "notes": ["The gradients are for atoms at rest. Vzz is the tensor's principal value of largest size. A coupling is the size of eQVzz/h, for the isotope's tabulated quadrupole moment Q (Stone, IAEA, INDC(NDS)-0833, 2021). A site's number counts its element's sites in the structure's order.", "Spin–orbit coupling is left out, which can move the gradients at and beside Hf. In our tests it moved some heavy elements' by next to nothing, and Bi's in Bi₂Se₃ by over half."], "caution": "Some of these results are doubtful; see the notes after them.", "values": {"sites": {"Hf": {"Vzz_1e21_V_per_m2": 1.67, "asymmetry": 0.0, "isotope": "177Hf", "quadrupole_coupling_size_MHz": 136, "highest_NQR_line_MHz": 29.2}, "Nb": {"Vzz_1e21_V_per_m2": -0.59, "asymmetry": 0.0, "isotope": "93Nb", "quadrupole_coupling_size_MHz": 4.59, "highest_NQR_line_MHz": 0.766}, "C1": {"Vzz_1e21_V_per_m2": 0.2, "asymmetry": 0.0}, "C2": {"Vzz_1e21_V_per_m2": 0.27, "asymmetry": 0.0}, "As": {"Vzz_1e21_V_per_m2": -4.38, "asymmetry": 0.0, "Vzz_axis": "along c", "isotope": "75As", "quadrupole_coupling_size_MHz": 33.0, "highest_NQR_line_MHz": 16.5}}}, "structure": {"cell": {"a": 3.373, "c": 12.186}, "sites": [["Hf", "2d", "1/3", "2/3", 0.1015], ["Nb", "2d", "1/3", "2/3", 0.4081], ["C", "1a", 0, 0, 0], ["C", "1b", 0, 0, 0.5], ["As", "2d", "1/3", "2/3", 0.741]], "relaxed_in": "r²SCAN", "starting_structure": "a calculated one from the Open Quantum Materials Database"}, "ground_state": {"method": "r²SCAN", "program": "dft", "energy_above_hull_meV_per_atom": 0, "magnetic_order": "none"}, "notes_on_the_results": {"notes": ["By Löwdin's projections, As's p orbital along the axis of Vzz holds 1.30 electrons, and the two across it 1.22 each on average. These counts move charge from anions to cations, so they compare only between sites with like neighbours, and to about 0.03 electron. In our tests an imbalance of under 0.2 electron followed the gradient poorly.", "At Hf, Nb, C1 and C2, a coarser mesh of k-points may change the gradient by up to a quarter, or by 0.04 × 10²¹ V/m² where it is small."]}, "run_times": {"this_property": ["r²SCAN single point with electric field gradients, 2 runs (8 atoms): 15 s (1,800 k-points) and 17 s (4,032 k-points) on 16 vCPUs (AMD EPYC).", "r²SCAN single point (8 atoms, 900 k-points): 32 s on 4 vCPUs (AMD EPYC).", "Together these used 11 vCPU-minutes."]}}